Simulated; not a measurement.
{"series": "A free film of antipolar orthorhombic (Pbca) HfO2 with (010) faces, 6 layers of cations thick, at its crystal's own lattice, with n × (H2O taken up) on each face of the cell", "what_changes": "the number n", "about": "These values are gathered from the members' own records, and the series may have further members that aren't given here. A pair of members is compared in the methods that have both. The methods disagree on it if two put it in opposite orders, each by more than any stated margin, and it's otherwise too close to tell if one is within that margin. Signs are counted likewise. A percentage is null where the mean size is within the margin. Agreement between methods doesn't show that they're right.", "quantities": [{"quantity": "the mean surface energy of its two faces, against free H2O at 0 K, in J/m²", "methods_and_checks": ["Single points, in VASP unless another code is named, on r²SCAN+rVV10 structures that the learned potential PET-MAD searched, at 0 K with static nuclei. One-shot HSE06 is HSE06's energy and levels on r²SCAN+rVV10's orbitals, without self-consistency. r²SCAN+rVV10's adsorption energies of water, with no vibrations, against 10 heats measured on oxides' powders: 39% off on average (our mark is 25%), and 10 are too large in size; the changes between them are 59% off (mark 50%), and 26 of 33 go the right way. This missed our marks. r²SCAN+rVV10's adsorption energies of water and ammonia, with no vibrations, against 6 from thermal desorption off single faces of TiO2 and MgO: 24% off on average (our mark is 25%), and 5 are too large in size; the changes between them are 40% off (mark 50%), and 6 of 6 go the right way. This met our marks. r²SCAN+rVV10's surface energies with water, against 7 measured on powders: 62% off on average (our mark is 25%), and 0 are too large in size; the changes between them are 92% off (mark 50%), and 13 of 17 go the right way. This missed our marks. A search with twice the effort, from another seed, found a lower form, by over 0.02 J/m², in 3 of 34 films with an ending or moved ions that keep their phase. The largest gain was 0.09 J/m², or 8% of their mean surface energy. The records give the forms so found, but a film with no such start may have missed as much."], "members": [{"member": "n = 2", "note": "The bare film that its change counts from is only metastable, 0.07 J/m² over one that has left the phase, in r²SCAN+rVV10.", "r²SCAN+rVV10": 0.599, "r²SCAN": 0.443, "PBEsol": 0.41, "LDA": 0.364, "one-shot HSE06": 0.421}, {"member": "n = 5", "note": "The bare film that its change counts from is only metastable, 0.07 J/m² over one that has left the phase, in r²SCAN+rVV10. Some of its molecules are on no cation, and its levels depend on how those are turned, so they aren't compared.", "r²SCAN+rVV10": -0.284, "r²SCAN": -0.299, "PBEsol": -0.321, "LDA": -0.724, "one-shot HSE06": -0.136}], "agreement": {"margin": 0.02, "all methods": {"on_each_member's_sign": {"agree": 2, "disagree": 0}, "on_each_pair's_order": {"agree": 1, "disagree": 0}}, "r²SCAN against r²SCAN+rVV10": {"on_each_member's_sign": {"agree": 2, "disagree": 0}, "on_each_pair's_order": {"agree": 1, "disagree": 0}, "mean_difference": -0.0855, "mean_absolute_difference_as_percent_of_the_mean_size": 19.4, "mean_absolute_difference_in_changes_between_members_as_percent_of_their_mean_size": 16.0}, "PBEsol against r²SCAN+rVV10": {"on_each_member's_sign": {"agree": 2, "disagree": 0}, "on_each_pair's_order": {"agree": 1, "disagree": 0}, "mean_difference": -0.113, "mean_absolute_difference_as_percent_of_the_mean_size": 25.6, "mean_absolute_difference_in_changes_between_members_as_percent_of_their_mean_size": 17.2}, "LDA against r²SCAN+rVV10": {"on_each_member's_sign": {"agree": 2, "disagree": 0}, "on_each_pair's_order": {"agree": 1, "disagree": 0}, "mean_difference": -0.338, "mean_absolute_difference_as_percent_of_the_mean_size": 76.4, "mean_absolute_difference_in_changes_between_members_as_percent_of_their_mean_size": 23.2}, "one-shot HSE06 against r²SCAN+rVV10": {"on_each_member's_sign": {"agree": 2, "disagree": 0}, "on_each_pair's_order": {"agree": 1, "disagree": 0}, "mean_difference": -0.015, "mean_absolute_difference_as_percent_of_the_mean_size": 36.9, "mean_absolute_difference_in_changes_between_members_as_percent_of_their_mean_size": 36.9}}}, {"quantity": "the film's energy over the compound's usual crystal, against free H2O at 0 K, in meV per cation", "methods_and_checks": ["Single points, in VASP unless another code is named, on r²SCAN+rVV10 structures that the learned potential PET-MAD searched, at 0 K with static nuclei. One-shot HSE06 is HSE06's energy and levels on r²SCAN+rVV10's orbitals, without self-consistency. r²SCAN+rVV10's adsorption energies of water, with no vibrations, against 10 heats measured on oxides' powders: 39% off on average (our mark is 25%), and 10 are too large in size; the changes between them are 59% off (mark 50%), and 26 of 33 go the right way. This missed our marks. r²SCAN+rVV10's adsorption energies of water and ammonia, with no vibrations, against 6 from thermal desorption off single faces of TiO2 and MgO: 24% off on average (our mark is 25%), and 5 are too large in size; the changes between them are 40% off (mark 50%), and 6 of 6 go the right way. This met our marks. r²SCAN+rVV10's surface energies with water, against 7 measured on powders: 62% off on average (our mark is 25%), and 0 are too large in size; the changes between them are 92% off (mark 50%), and 13 of 17 go the right way. This missed our marks. A search with twice the effort, from another seed, found a lower form, by over 0.02 J/m², in 3 of 34 films with an ending or moved ions that keep their phase. The largest gain was 0.09 J/m², or 8% of their mean surface energy. The records give the forms so found, but a film with no such start may have missed as much."], "members": [{"member": "n = 2", "note": "The bare film that its change counts from is only metastable, 0.07 J/m² over one that has left the phase, in r²SCAN+rVV10.", "r²SCAN+rVV10": 180.7, "r²SCAN": 160.1, "PBEsol": 149.7, "LDA": 124.2, "one-shot HSE06": 167.0}, {"member": "n = 5", "note": "The bare film that its change counts from is only metastable, 0.07 J/m² over one that has left the phase, in r²SCAN+rVV10. Some of its molecules are on no cation, and its levels depend on how those are turned, so they aren't compared.", "r²SCAN+rVV10": -50.4, "r²SCAN": -34.1, "PBEsol": -41.7, "LDA": -160.4, "one-shot HSE06": 21.3}], "agreement": {"margin": 3.0, "all methods": {"on_each_member's_sign": {"agree": 1, "disagree": 1}, "on_each_pair's_order": {"agree": 1, "disagree": 0}}, "r²SCAN against r²SCAN+rVV10": {"on_each_member's_sign": {"agree": 2, "disagree": 0}, "on_each_pair's_order": {"agree": 1, "disagree": 0}, "mean_difference": -2.15, "mean_absolute_difference_as_percent_of_the_mean_size": 16.0, "mean_absolute_difference_in_changes_between_members_as_percent_of_their_mean_size": 16.0}, "PBEsol against r²SCAN+rVV10": {"on_each_member's_sign": {"agree": 2, "disagree": 0}, "on_each_pair's_order": {"agree": 1, "disagree": 0}, "mean_difference": -11.2, "mean_absolute_difference_as_percent_of_the_mean_size": 17.2, "mean_absolute_difference_in_changes_between_members_as_percent_of_their_mean_size": 17.2}, "LDA against r²SCAN+rVV10": {"on_each_member's_sign": {"agree": 2, "disagree": 0}, "on_each_pair's_order": {"agree": 1, "disagree": 0}, "mean_difference": -83.2, "mean_absolute_difference_as_percent_of_the_mean_size": 72.0, "mean_absolute_difference_in_changes_between_members_as_percent_of_their_mean_size": 23.2}, "one-shot HSE06 against r²SCAN+rVV10": {"on_each_member's_sign": {"agree": 1, "disagree": 1}, "on_each_pair's_order": {"agree": 1, "disagree": 0}, "mean_difference": 29.0, "mean_absolute_difference_as_percent_of_the_mean_size": 37.0, "mean_absolute_difference_in_changes_between_members_as_percent_of_their_mean_size": 37.0}}}, {"quantity": "the energy of the change from the bare film, against free H2O at 0 K, in eV for each (H2O taken up)", "methods_and_checks": ["Single points, in VASP unless another code is named, on r²SCAN+rVV10 structures that the learned potential PET-MAD searched, at 0 K with static nuclei. One-shot HSE06 is HSE06's energy and levels on r²SCAN+rVV10's orbitals, without self-consistency. r²SCAN+rVV10's adsorption energies of water, with no vibrations, against 10 heats measured on oxides' powders: 39% off on average (our mark is 25%), and 10 are too large in size; the changes between them are 59% off (mark 50%), and 26 of 33 go the right way. This missed our marks. r²SCAN+rVV10's adsorption energies of water and ammonia, with no vibrations, against 6 from thermal desorption off single faces of TiO2 and MgO: 24% off on average (our mark is 25%), and 5 are too large in size; the changes between them are 40% off (mark 50%), and 6 of 6 go the right way. This met our marks. r²SCAN+rVV10's surface energies with water, against 7 measured on powders: 62% off on average (our mark is 25%), and 0 are too large in size; the changes between them are 92% off (mark 50%), and 13 of 17 go the right way. This missed our marks. A search with twice the effort, from another seed, found a lower form, by over 0.02 J/m², in 3 of 34 films with an ending or moved ions that keep their phase. The largest gain was 0.09 J/m², or 8% of their mean surface energy. The records give the forms so found, but a film with no such start may have missed as much."], "members": [{"member": "n = 2", "note": "The bare film that its change counts from is only metastable, 0.07 J/m² over one that has left the phase, in r²SCAN+rVV10.", "r²SCAN+rVV10": -2.557, "r²SCAN": -2.368, "PBEsol": -2.201, "LDA": -2.621, "one-shot HSE06": -2.102}, {"member": "n = 5", "note": "The bare film that its change counts from is only metastable, 0.07 J/m² over one that has left the phase, in r²SCAN+rVV10. Some of its molecules are on no cation, and its levels depend on how those are turned, so they aren't compared.", "r²SCAN+rVV10": -1.577, "r²SCAN": -1.413, "PBEsol": -1.34, "LDA": -1.732, "one-shot HSE06": -1.191}], "agreement": {"margin": 0.03, "all methods": {"on_each_member's_sign": {"agree": 2, "disagree": 0}, "on_each_pair's_order": {"agree": 1, "disagree": 0}}, "r²SCAN against r²SCAN+rVV10": {"on_each_member's_sign": {"agree": 2, "disagree": 0}, "on_each_pair's_order": {"agree": 1, "disagree": 0}, "mean_difference": 0.176, "mean_absolute_difference_as_percent_of_the_mean_size": 8.5, "mean_absolute_difference_in_changes_between_members_as_percent_of_their_mean_size": 2.6}, "PBEsol against r²SCAN+rVV10": {"on_each_member's_sign": {"agree": 2, "disagree": 0}, "on_each_pair's_order": {"agree": 1, "disagree": 0}, "mean_difference": 0.296, "mean_absolute_difference_as_percent_of_the_mean_size": 14.3, "mean_absolute_difference_in_changes_between_members_as_percent_of_their_mean_size": 12.1}, "LDA against r²SCAN+rVV10": {"on_each_member's_sign": {"agree": 2, "disagree": 0}, "on_each_pair's_order": {"agree": 1, "disagree": 0}, "mean_difference": -0.11, "mean_absolute_difference_as_percent_of_the_mean_size": 5.3, "mean_absolute_difference_in_changes_between_members_as_percent_of_their_mean_size": 9.3}, "one-shot HSE06 against r²SCAN+rVV10": {"on_each_member's_sign": {"agree": 2, "disagree": 0}, "on_each_pair's_order": {"agree": 1, "disagree": 0}, "mean_difference": 0.42, "mean_absolute_difference_as_percent_of_the_mean_size": 20.3, "mean_absolute_difference_in_changes_between_members_as_percent_of_their_mean_size": 7.0}}}, {"quantity": "the mean surface stress, in N/m", "methods_and_checks": ["Single points, in VASP unless another code is named, on r²SCAN+rVV10 structures that the learned potential PET-MAD searched, at 0 K with static nuclei. One-shot HSE06 is HSE06's energy and levels on r²SCAN+rVV10's orbitals, without self-consistency. It hasn't been checked against measurements. A search with twice the effort, from another seed, found a lower form, by over 0.02 J/m², in 3 of 34 films with an ending or moved ions that keep their phase. The largest gain was 0.09 J/m², or 8% of their mean surface energy. The records give the forms so found, but a film with no such start may have missed as much."], "members": [{"member": "n = 2", "note": "The bare film that its change counts from is only metastable, 0.07 J/m² over one that has left the phase, in r²SCAN+rVV10.", "r²SCAN+rVV10": -0.63}, {"member": "n = 5", "note": "The bare film that its change counts from is only metastable, 0.07 J/m² over one that has left the phase, in r²SCAN+rVV10. Some of its molecules are on no cation, and its levels depend on how those are turned, so they aren't compared.", "r²SCAN+rVV10": -1.31}]}]}